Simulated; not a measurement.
{"formula": "Ba2ZnSi2O7", "space_group": "C2/c", "property": "relaxed structure and ground state", "method": {"name": "PBE0", "program": "dft", "in_general": "The crystal is relaxed with density functional theory in a plane-wave PAW code, using PBE0, a hybrid functional with a quarter of exact exchange, with spin. DFT starts from a learned potential's guess (PET-MAD or PET-OMat) where that lies near the starting structure, and from the starting structure too where the guess goes far. A few collinear magnetic orders are tried wherever a moment survives, and the relaxation keeps the starting symmetry unless such an order lowers it. All this is at 0 K, for perfectly ordered crystals, without zero-point energy, spin–orbit coupling, a Hubbard U or long-range dispersion forces. Here r²SCAN relaxes each crystal first and searches its magnetic orders. PBE0 then relaxes it again on a coarser k-mesh, and its energy is corrected to the usual mesh by the change that r²SCAN shows between the two. In HSE06, where we tested it, that leaves an error of about 2 meV per atom in an insulator, and up to 20 in a metal. Where both functionals give a crystal no moments and a gap of over 0.15 eV, and r²SCAN shows that the coarser mesh displaces its structure, that is corrected in the same way."}, "structure": {"cell": {"a": 8.446, "b": 10.75, "c": 8.462, "beta": 110.88}, "sites": [["Ba", "8f", 0.2267, 0.0412, 0.4746], ["Zn", "4e", 0, 0.7419, 0.25], ["Si", "8f", 0.1135, 0.2815, 0.137], ["O", "4e", 0, 0.3334, 0.25], ["O", "8f", 0.0281, 0.3518, 0.956], ["O", "8f", 0.1086, 0.1324, 0.1324], ["O", "8f", 0.2003, 0.1573, 0.7667]], "relaxed_in": "PBE0", "starting_structure": "a measured one from the Crystallography Open Database", "before_relaxation": {"space_group": "C2/c", "cell": {"a": 8.434, "b": 10.722, "c": 8.436, "beta": 111.3}, "sites": [["Ba", "8f", 0.226, 0.0427, 0.4738], ["Zn", "4e", 0, 0.7414, 0.25], ["Si", "8f", 0.114, 0.2821, 0.137], ["O", "4e", 0, 0.3332, 0.25], ["O", "8f", 0.0284, 0.3528, 0.9561], ["O", "8f", 0.1099, 0.1327, 0.1321], ["O", "8f", 0.1998, 0.1569, 0.7656]]}}, "values": {"volume_Å3_per_atom": 14.96, "density_g_per_cm3": 4.7, "formation_energy_eV_per_atom": -2.884, "band_gap_eV": 6.63, "least_direct_gap_eV": 6.79, "magnetic_order": "none"}, "measured": ["Measured at an unlisted temperature: a = 8.434 Å, b = 10.722 Å, c = 8.436 Å and β = 111.30° (Kaiser and Jeitschko, Zeitschrift für Kristallographie - New Crystal Structures 217, 25, 2002; COD 8100589). The relaxed volume is 1.0% larger. In the measured cell, the relaxed fractional coordinates put every atom within 0.02 Å of its measured place."], "notes_on_the_results": {"notes": ["Relaxed Ba₂ZnSi₂O₇: space group C2/c, 24 atoms in the primitive cell, 14.96 Å³ per atom, 4.70 g/cm³", "Neighbours: Ba has 8 O at 2.69 to 2.96 Å. Zn has 4 O (2 at 1.95 and 2 at 1.97 Å) [ZnO₄ tetrahedron, angles 100 to 118°]. Si has 4 O (1 at 1.60, 2 at 1.63 and 1 at 1.67 Å) [SiO₄ tetrahedron, angles 103 to 116°]. O1 has 2 Si at 1.67 Å (141° apart) and 2 Ba at 2.96 Å. O2 and O4 have 1 Si at 1.63 Å, 1 Zn at 1.95 to 1.97 Å (Si–O–Zn 118°) and 2 Ba at 2.72 to 2.85 Å. O3 has 1 Si at 1.60 Å and 3 Ba (1 at 2.69, 1 at 2.82 and 1 at 2.88 Å). The shortest Zn–Si distance is 3.08 Å, Si–Si 3.15 Å, Ba–Si 3.38 Å and Ba–Zn 3.88 Å.", "Formation energy: −2.884 eV per atom, from bcc Ba (space group Im-3m), hcp Zn (space group P6_3/mmc), Si (space group Fd-3m) and O₂ molecules.", "Magnetism: no moments.", "r²SCAN had relaxed the crystal to 14.89 Å³ per atom.", "Band gap (PBE0): 6.63 eV, indirect, from the zone-boundary point k = (0, 1, 0) to Γ. The least direct gap is 6.79 eV, at Γ. On this structure r²SCAN's gap is 4.75 eV, and its least direct gap is 4.90 eV. Here k is in the reciprocal axes of the conventional cell."]}, "run_times": {"this_calculation": ["The learned potential PET-MAD, first guess at the structure, which DFT may not use (24 atoms): 10 s on 4 vCPUs (Intel Xeon).", "r²SCAN single point, 3 runs (24 atoms): from 7 s (30 k-points, spin-polarised) to 20 s (120 k-points) on 16 vCPUs, summing to 35 s.", "r²SCAN single point (24 atoms, 12 k-points): 7 s on 4 vCPUs (AMD EPYC).", "r²SCAN relaxation (24 atoms, 30 k-points, 5 steps): 10 s on 16 vCPUs (AMD EPYC).", "PBE0 relaxation (24 atoms, 12 k-points, 5 steps): 47 s on 16 vCPUs (Intel Xeon).", "r²SCAN single point with band energies (24 atoms, 30 k-points, bands at 72 k-points): 19 s on 16 vCPUs (AMD EPYC).", "r²SCAN single point with band energies (24 atoms, 30 k-points, bands at 10 k-points): 11 s on 4 vCPUs (AMD EPYC).", "PBE0 single point with band energies (24 atoms, 18 k-points, bands at 1 k-point): 46 s on 16 vCPUs (AMD EPYC).", "Together these used 44 vCPU-minutes."]}}